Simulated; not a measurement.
{"material": "amorphous Ba₀.₈Ti₀.₂O₁.₂ on GaN", "family": "amorphous insulators on GaN and silicon carbide", "design": {"channel": "GaN", "host": "Ba", "guest": "Ti", "share": 0.2, "nitrogen": 0}, "what": "one periodic stack of amorphous Ba₀.₈Ti₀.₂O₁.₂ and GaN(0001), with two interfaces", "formula": "Ba36Ga120Ti9H18N120O63", "method": "Quenched from the melt with the learned potential PET-MAD, and partly relaxed in r²SCAN with the channel's inner planes held. The barriers use this stack's line-up, HSE06 edges for the channel, and dielectric-dependent PBE0 edges for the vibrating glass. The channel is two mirrored halves, whose backs are capped with hydrogen and face each other across a gap.", "check_against_measurements": {"summary": "Barriers for holes were compared with 18 photoemission values from three groups, mostly of simple oxides on GaN. A change of insulator within one group's values was 0.63 eV off, against 1.03 eV for predicting no change, but among the metal oxides alone it was hardly better than predicting no change. Barriers for electrons failed the same check (1.6 eV off, no better than no change), and oxynitrides, the interface's own dipole and the other properties are unchecked.", "properties": {"barrier for holes": {"bar": "missed, with an error in a change of 0.63 eV, where 0.5 was allowed and predicting no change gives 1.03", "least_change_taken_as_resolved": "0.65 eV"}}, "failed": {"barrier for electrons": "an error in a change of 1.63 eV, against a bar of 0.50 and 1.60 for predicting no change"}}, "known_limit": "Against 12 measured cases on GaN and SiC, ten of this method's conduction edges were within about 0.8 eV, as often high as low. MgO's was about 3 eV too low, and that of an oxide of Al and Ti 1.5 eV too high. So a change in the barrier for electrons between insulators was no better than predicting none.", "caveats": ["By our own rule, a cell is partly crystallised if its cations' strongest Bragg peak is over half a perfect crystal's. Glassy ones have 0.15 to 0.4 of it, and some lie between.", "The hybrid's gaps of these glasses can miss those of real films by about 2 eV either way. Silica's is 9.9 eV against a measured 8.9 (Afanas'ev and Stesmans, 2000), and MgO's barriers on GaN are 2.3 eV for holes and 0.1 for electrons, against a measured 1.2 and 2.8 (Supardan and colleagues, 2019)."], "quench_ps": 13.8, "partly_crystallised": false, "strongest_bragg_peak_of_the_cations": 0.234, "barriers_ev": {"electrons": 1.12, "holes": 0.373}, "r2scan_gap_at_one_k_point_ev": 1.885, "largest_force_left_ev_angstrom": 0.137, "structure_from_learned_potential": {"lattice_angstrom": [[9.567, 5.524, 0.0], [-9.567, 5.524, 0.0], [0.0, 0.0, 52.743]], "sites_fractional": [["Ga", 0.9977, 0.5077, 0.5339], ["Ga", 0.1551, 0.8418, 0.5318], ["Ga", 0.0087, 0.9889, 0.5317], ["Ga", 0.1751, 0.3305, 0.5353], ["Ga", 0.3324, 0.6704, 0.5332], ["Ga", 0.3432, 0.1673, 0.5337], ["Ga", 0.5141, 0.4987, 0.5268], ["Ga", 0.6743, 0.8319, 0.5341], ["Ga", 0.502, 0.9989, 0.5339], ["Ga", 0.6626, 0.3479, 0.5291], ["Ga", 0.8108, 0.6441, 0.5275], ["Ga", 0.8419, 0.1756, 0.536], ["N", 0.1668, 0.6743, 0.5214], ["N", 0.3341, 0.9965, 0.5208], ["N", 0.1715, 0.1636, 0.521], ["N", 0.3401, 0.5027, 0.522], ["N", 0.5057, 0.8343, 0.5214], ["N", 0.493, 0.327, 0.5163], ["N", 0.6639, 0.6721, 0.5164], ["N", 0.8418, 0.0051, 0.5227], ["N", 0.6681, 0.173, 0.5228], ["N", 0.836, 0.4944, 0.5168], ["N", 0.9812, 0.8146, 0.5176], ["N", 0.0097, 0.3409, 0.5224], ["Ga", 0.1661, 0.6676, 0.4836], ["Ga", 0.334, 0.9998, 0.4834], ["Ga", 0.168, 0.1672, 0.4836], ["Ga", 0.3328, 0.5002, 0.4834], ["Ga", 0.501, 0.8332, 0.4837], ["Ga", 0.4985, 0.3313, 0.4806], ["Ga", 0.6669, 0.6688, 0.4807], ["Ga", 0.8346, 0.0009, 0.4842], ["Ga", 0.6673, 0.167, 0.4839], ["Ga", 0.8348, 0.4993, 0.481], ["Ga", 0.9983, 0.8316, 0.4815], ["Ga", 0.0013, 0.3344, 0.4844], ["N", 0.0, 0.5, 0.4706], ["N", 0.1667, 0.8333, 0.4706], ["N", 0.0, 0.0, 0.4706], ["N", 0.1667, 0.3333, 0.4706], ["N", 0.3333, 0.6667, 0.4706], ["N", 0.3333, 0.1667, 0.4706], ["N", 0.5, 0.5, 0.4706], ["N", 0.6667, 0.8333, 0.4706], ["N", 0.5, 0.0, 0.4706], ["N", 0.6667, 0.3333, 0.4706], ["N", 0.8333, 0.6667, 0.4706], ["N", 0.8333, 0.1667, 0.4706], ["Ga", 0.0, 0.5, 0.4335], ["Ga", 0.1667, 0.8333, 0.4335], ["Ga", 0.0, 0.0, 0.4335], ["Ga", 0.1667, 0.3333, 0.4335], ["Ga", 0.3333, 0.6667, 0.4335], ["Ga", 0.3333, 0.1667, 0.4335], ["Ga", 0.5, 0.5, 0.4335], ["Ga", 0.6667, 0.8333, 0.4335], ["Ga", 0.5, 0.0, 0.4335], ["Ga", 0.6667, 0.3333, 0.4335], ["Ga", 0.8333, 0.6667, 0.4335], ["Ga", 0.8333, 0.1667, 0.4335], ["N", 0.1667, 0.6667, 0.4213], ["N", 0.3333, 1.0, 0.4213], ["N", 0.1667, 0.1667, 0.4213], ["N", 0.3333, 0.5, 0.4213], ["N", 0.5, 0.8333, 0.4213], ["N", 0.5, 0.3333, 0.4213], ["N", 0.6667, 0.6667, 0.4213], ["N", 0.8333, 1.0, 0.4213], ["N", 0.6667, 0.1667, 0.4213], ["N", 0.8333, 0.5, 0.4213], ["N", 0.0, 0.8333, 0.4213], ["N", 1.0, 0.3333, 0.4213], ["Ga", 0.1667, 0.6667, 0.3842], ["Ga", 0.3333, 1.0, 0.3842], ["Ga", 0.1667, 0.1667, 0.3842], ["Ga", 0.3333, 0.5, 0.3842], ["Ga", 0.5, 0.8333, 0.3842], ["Ga", 0.5, 0.3333, 0.3842], ["Ga", 0.6667, 0.6667, 0.3842], ["Ga", 0.8333, 1.0, 0.3842], ["Ga", 0.6667, 0.1667, 0.3842], ["Ga", 0.8333, 0.5, 0.3842], ["Ga", 0.0, 0.8333, 0.3842], ["Ga", 1.0, 0.3333, 0.3842], ["N", 0.0, 0.5, 0.3721], ["N", 0.1667, 0.8333, 0.3721], ["N", 0.0, 0.0, 0.3721], ["N", 0.1667, 0.3333, 0.3721], ["N", 0.3333, 0.6667, 0.3721], ["N", 0.3333, 0.1667, 0.3721], ["N", 0.5, 0.5, 0.3721], ["N", 0.6667, 0.8333, 0.3721], ["N", 0.5, 0.0, 0.3721], ["N", 0.6667, 0.3333, 0.3721], ["N", 0.8333, 0.6667, 0.3721], ["N", 0.8333, 0.1667, 0.3721], ["Ga", 0.0, 0.5, 0.335], ["Ga", 0.1667, 0.8333, 0.335], ["Ga", 0.0, 0.0, 0.335], ["Ga", 0.1667, 0.3333, 0.335], ["Ga", 0.3333, 0.6667, 0.335], ["Ga", 0.3333, 0.1667, 0.335], ["Ga", 0.5, 0.5, 0.335], ["Ga", 0.6667, 0.8333, 0.335], ["Ga", 0.5, 0.0, 0.335], ["Ga", 0.6667, 0.3333, 0.335], ["Ga", 0.8333, 0.6667, 0.335], ["Ga", 0.8333, 0.1667, 0.335], ["N", 0.1667, 0.6667, 0.3229], ["N", 0.3333, 1.0, 0.3229], ["N", 0.1667, 0.1667, 0.3229], ["N", 0.3333, 0.5, 0.3229], ["N", 0.5, 0.8333, 0.3229], ["N", 0.5, 0.3333, 0.3229], ["N", 0.6667, 0.6667, 0.3229], ["N", 0.8333, 1.0, 0.3229], ["N", 0.6667, 0.1667, 0.3229], ["N", 0.8333, 0.5, 0.3229], ["N", 0.0, 0.8333, 0.3229], ["N", 1.0, 0.3333, 0.3229], ["H", 0.3333, 1.0, 0.3035], ["H", 0.1667, 0.1667, 0.3035], ["H", 0.3333, 0.5, 0.3035], ["H", 0.5, 0.8333, 0.3035], ["H", 0.6667, 0.6667, 0.3035], ["H", 0.6667, 0.1667, 0.3035], ["H", 0.8333, 0.5, 0.3035], ["H", 0.0, 0.8333, 0.3035], ["H", 1.0, 0.3333, 0.3035], ["Ga", 0.0003, 0.5014, 0.9995], ["Ga", 0.1707, 0.836, 0.9986], ["Ga", 0.9972, 0.0021, 0.0007], ["Ga", 0.1623, 0.3305, 0.9976], ["Ga", 0.3348, 0.6627, 0.9986], ["Ga", 0.3317, 0.1701, 0.9966], ["Ga", 0.4989, 0.5004, 0.0084], ["Ga", 0.6619, 0.8326, 0.999], ["Ga", 0.4979, 0.002, 0.007], ["Ga", 0.6687, 0.3446, 0.9986], ["Ga", 0.8366, 0.6689, 0.9976], ["Ga", 0.831, 0.1694, 0.0004], ["N", 0.1696, 0.6671, 0.0112], ["N", 0.333, 0.006, 0.0123], ["N", 0.1659, 0.1673, 0.0114], ["N", 0.3289, 0.4956, 0.0131], ["N", 0.4986, 0.8339, 0.0123], ["N", 0.499, 0.3326, 0.0126], ["N", 0.6686, 0.6698, 0.0114], ["N", 0.8275, 0.9995, 0.0124], ["N", 0.665, 0.1731, 0.0116], ["N", 0.836, 0.5049, 0.0123], ["N", 0.0012, 0.8352, 0.0112], ["N", 0.9985, 0.3338, 0.0117], ["Ga", 0.1668, 0.6668, 0.0484], ["Ga", 0.3307, 0.0007, 0.0496], ["Ga", 0.1672, 0.1675, 0.0484], ["Ga", 0.3298, 0.4988, 0.05], ["Ga", 0.4998, 0.8314, 0.0498], ["Ga", 0.4996, 0.3301, 0.0497], ["Ga", 0.6702, 0.6695, 0.0497], ["Ga", 0.8331, 0.0002, 0.0492], ["Ga", 0.6687, 0.1696, 0.0497], ["Ga", 0.8343, 0.5011, 0.0489], ["Ga", 0.0003, 0.8334, 0.0485], ["Ga", 0.0007, 0.334, 0.0488], ["N", 0.0, 0.5, 0.0614], ["N", 0.1667, 0.8333, 0.0614], ["N", 0.0, 0.0, 0.0614], ["N", 0.1667, 0.3333, 0.0614], ["N", 0.3333, 0.6667, 0.0614], ["N", 0.3333, 0.1667, 0.0614], ["N", 0.5, 0.5, 0.0614], ["N", 0.6667, 0.8333, 0.0614], ["N", 0.5, 0.0, 0.0614], ["N", 0.6667, 0.3333, 0.0614], ["N", 0.8333, 0.6667, 0.0614], ["N", 0.8333, 0.1667, 0.0614], ["Ga", 0.0, 0.5, 0.0985], ["Ga", 0.1667, 0.8333, 0.0985], ["Ga", 0.0, 0.0, 0.0985], ["Ga", 0.1667, 0.3333, 0.0985], ["Ga", 0.3333, 0.6667, 0.0985], ["Ga", 0.3333, 0.1667, 0.0985], ["Ga", 0.5, 0.5, 0.0985], ["Ga", 0.6667, 0.8333, 0.0985], ["Ga", 0.5, 0.0, 0.0985], ["Ga", 0.6667, 0.3333, 0.0985], ["Ga", 0.8333, 0.6667, 0.0985], ["Ga", 0.8333, 0.1667, 0.0985], ["N", 0.1667, 0.6667, 0.1106], ["N", 0.3333, 1.0, 0.1106], ["N", 0.1667, 0.1667, 0.1106], ["N", 0.3333, 0.5, 0.1106], ["N", 0.5, 0.8333, 0.1106], ["N", 0.5, 0.3333, 0.1106], ["N", 0.6667, 0.6667, 0.1106], ["N", 0.8333, 1.0, 0.1106], ["N", 0.6667, 0.1667, 0.1106], ["N", 0.8333, 0.5, 0.1106], ["N", 0.0, 0.8333, 0.1106], ["N", 1.0, 0.3333, 0.1106], ["Ga", 0.1667, 0.6667, 0.1477], ["Ga", 0.3333, 1.0, 0.1477], ["Ga", 0.1667, 0.1667, 0.1477], ["Ga", 0.3333, 0.5, 0.1477], ["Ga", 0.5, 0.8333, 0.1477], ["Ga", 0.5, 0.3333, 0.1477], ["Ga", 0.6667, 0.6667, 0.1477], ["Ga", 0.8333, 1.0, 0.1477], ["Ga", 0.6667, 0.1667, 0.1477], ["Ga", 0.8333, 0.5, 0.1477], ["Ga", 0.0, 0.8333, 0.1477], ["Ga", 1.0, 0.3333, 0.1477], ["N", 0.0, 0.5, 0.1599], ["N", 0.1667, 0.8333, 0.1599], ["N", 0.0, 0.0, 0.1599], ["N", 0.1667, 0.3333, 0.1599], ["N", 0.3333, 0.6667, 0.1599], ["N", 0.3333, 0.1667, 0.1599], ["N", 0.5, 0.5, 0.1599], ["N", 0.6667, 0.8333, 0.1599], ["N", 0.5, 0.0, 0.1599], ["N", 0.6667, 0.3333, 0.1599], ["N", 0.8333, 0.6667, 0.1599], ["N", 0.8333, 0.1667, 0.1599], ["Ga", 0.0, 0.5, 0.197], ["Ga", 0.1667, 0.8333, 0.197], ["Ga", 0.0, 0.0, 0.197], ["Ga", 0.1667, 0.3333, 0.197], ["Ga", 0.3333, 0.6667, 0.197], ["Ga", 0.3333, 0.1667, 0.197], ["Ga", 0.5, 0.5, 0.197], ["Ga", 0.6667, 0.8333, 0.197], ["Ga", 0.5, 0.0, 0.197], ["Ga", 0.6667, 0.3333, 0.197], ["Ga", 0.8333, 0.6667, 0.197], ["Ga", 0.8333, 0.1667, 0.197], ["N", 0.1667, 0.6667, 0.2091], ["N", 0.3333, 1.0, 0.2091], ["N", 0.1667, 0.1667, 0.2091], ["N", 0.3333, 0.5, 0.2091], ["N", 0.5, 0.8333, 0.2091], ["N", 0.5, 0.3333, 0.2091], ["N", 0.6667, 0.6667, 0.2091], ["N", 0.8333, 1.0, 0.2091], ["N", 0.6667, 0.1667, 0.2091], ["N", 0.8333, 0.5, 0.2091], ["N", 0.0, 0.8333, 0.2091], ["N", 1.0, 0.3333, 0.2091], ["H", 0.3333, 1.0, 0.2284], ["H", 0.1667, 0.1667, 0.2284], ["H", 0.3333, 0.5, 0.2284], ["H", 0.5, 0.8333, 0.2284], ["H", 0.6667, 0.6667, 0.2284], ["H", 0.6667, 0.1667, 0.2284], ["H", 0.8333, 0.5, 0.2284], ["H", 0.0, 0.8333, 0.2284], ["H", 1.0, 0.3333, 0.2284], ["O", 0.809, 0.1535, 0.9652], ["Ti", 0.987, 0.3872, 0.8334], ["Ba", 0.4688, 0.6758, 0.8346], ["O", 0.8449, 0.1944, 0.5707], ["O", 0.734, 0.5653, 0.6266], ["Ti", 0.7446, 0.1543, 0.7277], ["Ba", 0.0709, 0.4644, 0.7131], ["O", 0.6906, 0.6695, 0.8622], ["Ba", 0.5813, 0.7909, 0.9009], ["O", 0.9634, 0.9284, 0.6179], ["O", 0.4546, 0.8637, 0.6745], ["O", 0.6665, 0.8419, 0.9637], ["O", 0.4125, 0.4402, 0.6287], ["Ba", 0.2065, 0.1014, 0.5938], ["O", 0.9796, 0.3619, 0.8683], ["O", 0.6647, 0.5006, 0.5529], ["O", 0.5162, 0.979, 0.5695], ["Ba", 0.3577, 0.6315, 0.6533], ["O", 0.3848, 0.2519, 0.8928], ["O", 0.6426, 0.3231, 0.8601], ["O", 0.7884, 0.3808, 0.9204], ["O", 0.3791, 0.087, 0.8469], ["O", 0.9685, 0.0085, 0.966], ["Ba", 0.5451, 0.3105, 0.7048], ["Ba", 0.5172, 0.1801, 0.9327], ["O", 0.2892, 0.8832, 0.6075], ["O", 0.7649, 0.2245, 0.6957], ["O", 0.6232, 0.923, 0.8563], ["O", 0.3342, 0.5568, 0.905], ["O", 0.968, 0.0218, 0.6792], ["Ba", 0.8363, 0.3794, 0.654], ["O", 0.0091, 0.5932, 0.7531], ["Ti", 0.4555, 0.2589, 0.8613], ["Ba", 0.3993, 0.4498, 0.9451], ["Ti", 0.4624, 0.1654, 0.765], ["O", 0.3519, 0.1978, 0.963], ["O", 0.4613, 0.9396, 0.9085], ["Ba", 0.6463, 0.2433, 0.5875], ["O", 0.4201, 0.1995, 0.5656], ["Ba", 0.2879, 0.8617, 0.8694], ["Ba", 0.1369, 0.0855, 0.7186], ["O", 0.8301, 0.0228, 0.9184], ["O", 0.6998, 0.7908, 0.5668], ["O", 0.4624, 0.5997, 0.7869], ["Ba", 0.266, 0.6724, 0.7783], ["O", 0.3707, 0.9831, 0.7731], ["Ba", 0.8277, 0.3799, 0.7779], ["Ba", 0.864, 0.901, 0.8495], ["Ba", 0.5459, 0.0484, 0.8182], ["O", 0.3048, 0.6461, 0.7317], ["O", 0.5521, 0.2698, 0.7924], ["Ba", 0.723, 0.9897, 0.6732], ["Ti", 0.9173, 0.6589, 0.7322], ["O", 0.2463, 0.3686, 0.6999], ["O", 0.8468, 0.2339, 0.8189], ["Ba", 0.3882, 0.8981, 0.718], ["O", 0.0982, 0.9331, 0.5585], ["O", 0.3337, 0.7965, 0.8235], ["O", 0.2059, 0.3291, 0.5697], ["O", 0.363, 0.2385, 0.7512], ["Ba", 0.3163, 0.3462, 0.7962], ["O", 0.375, 0.6471, 0.9663], ["O", 0.9524, 0.5269, 0.8216], ["O", 0.9048, 0.2547, 0.7445], ["O", 0.4866, 0.7815, 0.6119], ["O", 0.9843, 0.6502, 0.922], ["Ba", 0.7492, 0.795, 0.7649], ["O", 0.8472, 0.6702, 0.9629], ["Ba", 0.2316, 0.3718, 0.8739], ["Ti", 0.856, 0.519, 0.946], ["O", 0.0855, 0.4265, 0.6451], ["Ba", 0.8937, 0.7174, 0.5879], ["Ba", 0.4741, 0.5522, 0.5847], ["O", 0.1624, 0.3412, 0.9634], ["Ba", 0.2597, 0.7157, 0.9353], ["O", 0.6987, 0.1485, 0.6309], ["Ba", 0.1574, 0.251, 0.6583], ["Ba", 0.0594, 0.899, 0.9361], ["Ba", 0.7211, 0.1538, 0.8797], ["Ba", 0.0681, 0.4205, 0.5923], ["O", 0.3371, 0.078, 0.6946], ["O", 0.7321, 0.571, 0.7414], ["O", 0.4174, 0.3764, 0.8416], ["Ba", 0.9183, 0.7962, 0.6615], ["O", 0.9735, 0.8401, 0.7394], ["Ti", 0.8125, 0.0013, 0.9523], ["O", 0.1625, 0.4202, 0.8242], ["O", 0.6796, 0.3829, 0.9649], ["Ti", 0.5741, 0.4829, 0.6459], ["Ba", 0.6868, 0.528, 0.8235], ["Ba", 0.9943, 0.3242, 0.9314], ["O", 0.3153, 0.6688, 0.569], ["O", 0.6776, 0.9706, 0.7251], ["Ba", 0.45, 0.5481, 0.7232], ["O", 0.5872, 0.5978, 0.6719], ["O", 0.0393, 0.8096, 0.8583], ["Ba", 0.4309, 0.0389, 0.6491], ["O", 0.9462, 0.6224, 0.6993], ["O", 0.2054, 0.8592, 0.9652], ["O", 0.5643, 0.323, 0.6572], ["O", 0.9647, 0.5363, 0.567], ["Ba", 0.8671, 0.5631, 0.8792], ["Ti", 0.3932, 0.8305, 0.5898], ["Ba", 0.764, 0.9823, 0.6006], ["O", 0.9851, 0.4944, 0.9642], ["O", 0.6088, 0.1891, 0.7427], ["O", 0.838, 0.7834, 0.8071], ["Ba", 0.0852, 0.8027, 0.8129]]}, "structure_after_r2scan": {"lattice_angstrom": [[9.567, 5.524, 0.0], [-9.567, 5.524, 0.0], [0.0, 0.0, 52.743]], "sites_fractional": [["Ga", 0.9959, 0.5062, 0.5338], ["Ga", 0.1533, 0.8397, 0.532], ["Ga", 0.0071, 0.9871, 0.5319], ["Ga", 0.173, 0.3288, 0.5352], ["Ga", 0.3303, 0.6698, 0.5333], ["Ga", 0.3418, 0.1668, 0.534], ["Ga", 0.514, 0.4981, 0.5274], ["Ga", 0.6712, 0.8291, 0.5342], ["Ga", 0.5001, 0.9971, 0.5341], ["Ga", 0.6621, 0.3473, 0.5298], ["Ga", 0.8116, 0.6448, 0.5273], ["Ga", 0.8381, 0.1728, 0.5361], ["N", 0.1652, 0.673, 0.5212], ["N", 0.3324, 0.9955, 0.5209], ["N", 0.1699, 0.1618, 0.5211], ["N", 0.3394, 0.5022, 0.5221], ["N", 0.5036, 0.8331, 0.5213], ["N", 0.4926, 0.3262, 0.5165], ["N", 0.6636, 0.6708, 0.5164], ["N", 0.8398, 0.0028, 0.5228], ["N", 0.666, 0.1716, 0.5228], ["N", 0.834, 0.4936, 0.5168], ["N", 0.9814, 0.8148, 0.5173], ["N", 0.007, 0.3387, 0.5224], ["Ga", 0.1659, 0.6677, 0.4837], ["Ga", 0.3339, 0.9998, 0.4836], ["Ga", 0.1679, 0.1669, 0.4838], ["Ga", 0.333, 0.5002, 0.4837], ["Ga", 0.5008, 0.8332, 0.4839], ["Ga", 0.4986, 0.3314, 0.4809], ["Ga", 0.6667, 0.6686, 0.4807], ["Ga", 0.8344, 0.0007, 0.4844], ["Ga", 0.6669, 0.1671, 0.4842], ["Ga", 0.8344, 0.4991, 0.4811], ["Ga", 0.9982, 0.8316, 0.4815], ["Ga", 0.001, 0.3341, 0.4846], ["N", 0.0, 0.5, 0.4706], ["N", 0.1667, 0.8333, 0.4706], ["N", 0.0, 0.0, 0.4706], ["N", 0.1667, 0.3333, 0.4706], ["N", 0.3333, 0.6667, 0.4706], ["N", 0.3333, 0.1667, 0.4706], ["N", 0.5, 0.5, 0.4706], ["N", 0.6667, 0.8333, 0.4706], ["N", 0.5, 0.0, 0.4706], ["N", 0.6667, 0.3333, 0.4706], ["N", 0.8333, 0.6667, 0.4706], ["N", 0.8333, 0.1667, 0.4706], ["Ga", 0.0, 0.5, 0.4335], ["Ga", 0.1667, 0.8333, 0.4335], ["Ga", 0.0, 0.0, 0.4335], ["Ga", 0.1667, 0.3333, 0.4335], ["Ga", 0.3333, 0.6667, 0.4335], ["Ga", 0.3333, 0.1667, 0.4335], ["Ga", 0.5, 0.5, 0.4335], ["Ga", 0.6667, 0.8333, 0.4335], ["Ga", 0.5, 0.0, 0.4335], ["Ga", 0.6667, 0.3333, 0.4335], ["Ga", 0.8333, 0.6667, 0.4335], ["Ga", 0.8333, 0.1667, 0.4335], ["N", 0.1667, 0.6667, 0.4213], ["N", 0.3333, 1.0, 0.4213], ["N", 0.1667, 0.1667, 0.4213], ["N", 0.3333, 0.5, 0.4213], ["N", 0.5, 0.8333, 0.4213], ["N", 0.5, 0.3333, 0.4213], ["N", 0.6667, 0.6667, 0.4213], ["N", 0.8333, 1.0, 0.4213], ["N", 0.6667, 0.1667, 0.4213], ["N", 0.8333, 0.5, 0.4213], ["N", 0.0, 0.8333, 0.4213], ["N", 1.0, 0.3333, 0.4213], ["Ga", 0.1667, 0.6667, 0.3842], ["Ga", 0.3333, 1.0, 0.3842], ["Ga", 0.1667, 0.1667, 0.3842], ["Ga", 0.3333, 0.5, 0.3842], ["Ga", 0.5, 0.8333, 0.3842], ["Ga", 0.5, 0.3333, 0.3842], ["Ga", 0.6667, 0.6667, 0.3842], ["Ga", 0.8333, 1.0, 0.3842], ["Ga", 0.6667, 0.1667, 0.3842], ["Ga", 0.8333, 0.5, 0.3842], ["Ga", 0.0, 0.8333, 0.3842], ["Ga", 1.0, 0.3333, 0.3842], ["N", 0.0, 0.5, 0.3721], ["N", 0.1667, 0.8333, 0.3721], ["N", 0.0, 0.0, 0.3721], ["N", 0.1667, 0.3333, 0.3721], ["N", 0.3333, 0.6667, 0.3721], ["N", 0.3333, 0.1667, 0.3721], ["N", 0.5, 0.5, 0.3721], ["N", 0.6667, 0.8333, 0.3721], ["N", 0.5, 0.0, 0.3721], ["N", 0.6667, 0.3333, 0.3721], ["N", 0.8333, 0.6667, 0.3721], ["N", 0.8333, 0.1667, 0.3721], ["Ga", 0.0, 0.5, 0.335], ["Ga", 0.1667, 0.8333, 0.335], ["Ga", 0.0, 0.0, 0.335], ["Ga", 0.1667, 0.3333, 0.335], ["Ga", 0.3333, 0.6667, 0.335], ["Ga", 0.3333, 0.1667, 0.335], ["Ga", 0.5, 0.5, 0.335], ["Ga", 0.6667, 0.8333, 0.335], ["Ga", 0.5, 0.0, 0.335], ["Ga", 0.6667, 0.3333, 0.335], ["Ga", 0.8333, 0.6667, 0.335], ["Ga", 0.8333, 0.1667, 0.335], ["N", 0.1667, 0.6667, 0.3229], ["N", 0.3333, 1.0, 0.3229], ["N", 0.1667, 0.1667, 0.3229], ["N", 0.3333, 0.5, 0.3229], ["N", 0.5, 0.8333, 0.3229], ["N", 0.5, 0.3333, 0.3229], ["N", 0.6667, 0.6667, 0.3229], ["N", 0.8333, 1.0, 0.3229], ["N", 0.6667, 0.1667, 0.3229], ["N", 0.8333, 0.5, 0.3229], ["N", 0.0, 0.8333, 0.3229], ["N", 1.0, 0.3333, 0.3229], ["H", 0.3333, 1.0, 0.3035], ["H", 0.1667, 0.1667, 0.3035], ["H", 0.3333, 0.5, 0.3035], ["H", 0.5, 0.8333, 0.3035], ["H", 0.6667, 0.6667, 0.3035], ["H", 0.6667, 0.1667, 0.3035], ["H", 0.8333, 0.5, 0.3035], ["H", 0.0, 0.8333, 0.3035], ["H", 1.0, 0.3333, 0.3035], ["Ga", 0.0009, 0.501, 0.9997], ["Ga", 0.1736, 0.8341, 0.9991], ["Ga", 0.0001, 0.002, 0.0009], ["Ga", 0.1633, 0.3307, 0.997], ["Ga", 0.3383, 0.6607, 0.9984], ["Ga", 0.3323, 0.1683, 0.9969], ["Ga", 0.4988, 0.5024, 0.0069], ["Ga", 0.6631, 0.8331, 0.9981], ["Ga", 0.4978, 0.0014, 0.0064], ["Ga", 0.6696, 0.3471, 0.9982], ["Ga", 0.8383, 0.6697, 0.9976], ["Ga", 0.8323, 0.1702, 0.0004], ["N", 0.1719, 0.665, 0.0113], ["N", 0.3337, 0.0054, 0.0129], ["N", 0.1675, 0.1682, 0.0115], ["N", 0.3282, 0.4936, 0.0134], ["N", 0.5006, 0.8345, 0.0121], ["N", 0.4993, 0.3343, 0.0122], ["N", 0.6696, 0.6708, 0.0111], ["N", 0.8294, 0.9999, 0.0121], ["N", 0.6654, 0.1736, 0.0113], ["N", 0.8372, 0.5056, 0.0124], ["N", 0.0039, 0.8352, 0.0114], ["N", 0.9998, 0.3339, 0.0117], ["Ga", 0.1672, 0.6662, 0.0484], ["Ga", 0.3311, 0.0009, 0.0497], ["Ga", 0.1674, 0.1679, 0.0483], ["Ga", 0.33, 0.4984, 0.0499], ["Ga", 0.5, 0.8315, 0.0495], ["Ga", 0.4995, 0.3309, 0.0493], ["Ga", 0.6699, 0.6693, 0.0492], ["Ga", 0.833, 0.0001, 0.0489], ["Ga", 0.6685, 0.1697, 0.0493], ["Ga", 0.8344, 0.5012, 0.0488], ["Ga", 0.0006, 0.8334, 0.0485], ["Ga", 0.0011, 0.3341, 0.0487], ["N", 0.0, 0.5, 0.0614], ["N", 0.1667, 0.8333, 0.0614], ["N", 0.0, 0.0, 0.0614], ["N", 0.1667, 0.3333, 0.0614], ["N", 0.3333, 0.6667, 0.0614], ["N", 0.3333, 0.1667, 0.0614], ["N", 0.5, 0.5, 0.0614], ["N", 0.6667, 0.8333, 0.0614], ["N", 0.5, 0.0, 0.0614], ["N", 0.6667, 0.3333, 0.0614], ["N", 0.8333, 0.6667, 0.0614], ["N", 0.8333, 0.1667, 0.0614], ["Ga", 0.0, 0.5, 0.0985], ["Ga", 0.1667, 0.8333, 0.0985], ["Ga", 0.0, 0.0, 0.0985], ["Ga", 0.1667, 0.3333, 0.0985], ["Ga", 0.3333, 0.6667, 0.0985], ["Ga", 0.3333, 0.1667, 0.0985], ["Ga", 0.5, 0.5, 0.0985], ["Ga", 0.6667, 0.8333, 0.0985], ["Ga", 0.5, 0.0, 0.0985], ["Ga", 0.6667, 0.3333, 0.0985], ["Ga", 0.8333, 0.6667, 0.0985], ["Ga", 0.8333, 0.1667, 0.0985], ["N", 0.1667, 0.6667, 0.1106], ["N", 0.3333, 1.0, 0.1106], ["N", 0.1667, 0.1667, 0.1106], ["N", 0.3333, 0.5, 0.1106], ["N", 0.5, 0.8333, 0.1106], ["N", 0.5, 0.3333, 0.1106], ["N", 0.6667, 0.6667, 0.1106], ["N", 0.8333, 1.0, 0.1106], ["N", 0.6667, 0.1667, 0.1106], ["N", 0.8333, 0.5, 0.1106], ["N", 0.0, 0.8333, 0.1106], ["N", 1.0, 0.3333, 0.1106], ["Ga", 0.1667, 0.6667, 0.1477], ["Ga", 0.3333, 1.0, 0.1477], ["Ga", 0.1667, 0.1667, 0.1477], ["Ga", 0.3333, 0.5, 0.1477], ["Ga", 0.5, 0.8333, 0.1477], ["Ga", 0.5, 0.3333, 0.1477], ["Ga", 0.6667, 0.6667, 0.1477], ["Ga", 0.8333, 1.0, 0.1477], ["Ga", 0.6667, 0.1667, 0.1477], ["Ga", 0.8333, 0.5, 0.1477], ["Ga", 0.0, 0.8333, 0.1477], ["Ga", 1.0, 0.3333, 0.1477], ["N", 0.0, 0.5, 0.1599], ["N", 0.1667, 0.8333, 0.1599], ["N", 0.0, 0.0, 0.1599], ["N", 0.1667, 0.3333, 0.1599], ["N", 0.3333, 0.6667, 0.1599], ["N", 0.3333, 0.1667, 0.1599], ["N", 0.5, 0.5, 0.1599], ["N", 0.6667, 0.8333, 0.1599], ["N", 0.5, 0.0, 0.1599], ["N", 0.6667, 0.3333, 0.1599], ["N", 0.8333, 0.6667, 0.1599], ["N", 0.8333, 0.1667, 0.1599], ["Ga", 0.0, 0.5, 0.197], ["Ga", 0.1667, 0.8333, 0.197], ["Ga", 0.0, 0.0, 0.197], ["Ga", 0.1667, 0.3333, 0.197], ["Ga", 0.3333, 0.6667, 0.197], ["Ga", 0.3333, 0.1667, 0.197], ["Ga", 0.5, 0.5, 0.197], ["Ga", 0.6667, 0.8333, 0.197], ["Ga", 0.5, 0.0, 0.197], ["Ga", 0.6667, 0.3333, 0.197], ["Ga", 0.8333, 0.6667, 0.197], ["Ga", 0.8333, 0.1667, 0.197], ["N", 0.1667, 0.6667, 0.2091], ["N", 0.3333, 1.0, 0.2091], ["N", 0.1667, 0.1667, 0.2091], ["N", 0.3333, 0.5, 0.2091], ["N", 0.5, 0.8333, 0.2091], ["N", 0.5, 0.3333, 0.2091], ["N", 0.6667, 0.6667, 0.2091], ["N", 0.8333, 1.0, 0.2091], ["N", 0.6667, 0.1667, 0.2091], ["N", 0.8333, 0.5, 0.2091], ["N", 0.0, 0.8333, 0.2091], ["N", 1.0, 0.3333, 0.2091], ["H", 0.3333, 1.0, 0.2284], ["H", 0.1667, 0.1667, 0.2284], ["H", 0.3333, 0.5, 0.2284], ["H", 0.5, 0.8333, 0.2284], ["H", 0.6667, 0.6667, 0.2284], ["H", 0.6667, 0.1667, 0.2284], ["H", 0.8333, 0.5, 0.2284], ["H", 0.0, 0.8333, 0.2284], ["H", 1.0, 0.3333, 0.2284], ["O", 0.8176, 0.1588, 0.9653], ["Ti", 0.987, 0.3678, 0.8343], ["Ba", 0.4683, 0.6441, 0.8457], ["O", 0.8349, 0.1867, 0.5708], ["O", 0.7257, 0.5205, 0.6256], ["Ti", 0.7173, 0.1061, 0.729], ["Ba", 0.0669, 0.4407, 0.7174], ["O", 0.703, 0.6578, 0.8608], ["Ba", 0.5877, 0.799, 0.9066], ["O", 0.9485, 0.9086, 0.618], ["O", 0.4309, 0.8091, 0.6797], ["O", 0.676, 0.8521, 0.9629], ["O", 0.4122, 0.4289, 0.6286], ["Ba", 0.2008, 0.0825, 0.5952], ["O", 0.9877, 0.3648, 0.8693], ["O", 0.6624, 0.4993, 0.5532], ["O", 0.5103, 0.9749, 0.5695], ["Ba", 0.3294, 0.602, 0.6506], ["O", 0.3912, 0.2437, 0.8976], ["O", 0.6566, 0.3443, 0.865], ["O", 0.7958, 0.3857, 0.9213], ["O", 0.4354, 0.0806, 0.8555], ["O", 0.9806, 0.0087, 0.9661], ["Ba", 0.5146, 0.2775, 0.71], ["Ba", 0.5307, 0.1696, 0.9344], ["O", 0.2903, 0.8874, 0.6088], ["O", 0.7201, 0.1695, 0.6972], ["O", 0.6269, 0.9037, 0.8599], ["O", 0.3355, 0.5421, 0.9029], ["O", 0.9587, 0.007, 0.6802], ["Ba", 0.8177, 0.3548, 0.6576], ["O", 0.9454, 0.5356, 0.7505], ["Ti", 0.469, 0.251, 0.8664], ["Ba", 0.3984, 0.4261, 0.943], ["Ti", 0.4372, 0.1117, 0.7689], ["O", 0.3483, 0.1804, 0.963], ["O", 0.4521, 0.9196, 0.9131], ["Ba", 0.6351, 0.2345, 0.5898], ["O", 0.4129, 0.1971, 0.5662], ["Ba", 0.2814, 0.842, 0.8721], ["Ba", 0.105, 0.0357, 0.7201], ["O", 0.8441, 0.0361, 0.9191], ["O", 0.6891, 0.7835, 0.5668], ["O", 0.4862, 0.5769, 0.7979], ["Ba", 0.2751, 0.6204, 0.7871], ["O", 0.3488, 0.931, 0.7784], ["Ba", 0.8076, 0.332, 0.7794], ["Ba", 0.8674, 0.8907, 0.8468], ["Ba", 0.5369, 0.0005, 0.8198], ["O", 0.2925, 0.6139, 0.7393], ["O", 0.5316, 0.2265, 0.7949], ["Ba", 0.7027, 0.9495, 0.6732], ["Ti", 0.8681, 0.6065, 0.7284], ["O", 0.2639, 0.4038, 0.6929], ["O", 0.8321, 0.2065, 0.8254], ["Ba", 0.359, 0.8592, 0.7222], ["O", 0.0919, 0.9261, 0.5588], ["O", 0.3286, 0.7646, 0.8288], ["O", 0.2015, 0.3274, 0.5695], ["O", 0.3272, 0.172, 0.7556], ["Ba", 0.326, 0.3173, 0.7985], ["O", 0.3924, 0.6391, 0.9673], ["O", 0.9594, 0.5026, 0.8188], ["O", 0.8816, 0.2115, 0.7448], ["O", 0.4789, 0.7752, 0.6118], ["O", 0.9952, 0.658, 0.9229], ["Ba", 0.7221, 0.75, 0.7658], ["O", 0.8543, 0.6769, 0.9632], ["Ba", 0.2173, 0.3365, 0.8756], ["Ti", 0.8628, 0.5267, 0.9461], ["O", 0.0651, 0.3985, 0.6424], ["Ba", 0.8773, 0.6988, 0.588], ["Ba", 0.4602, 0.5423, 0.5847], ["O", 0.1641, 0.3395, 0.9628], ["Ba", 0.2571, 0.6943, 0.9369], ["O", 0.6718, 0.1224, 0.6323], ["Ba", 0.1484, 0.2341, 0.6585], ["Ba", 0.0934, 0.9157, 0.9373], ["Ba", 0.7236, 0.153, 0.876], ["Ba", 0.052, 0.4052, 0.5921], ["O", 0.3085, 0.0361, 0.6971], ["O", 0.6783, 0.5327, 0.735], ["O", 0.4064, 0.3411, 0.8452], ["Ba", 0.9079, 0.7778, 0.661], ["O", 0.9366, 0.7909, 0.7351], ["Ti", 0.8286, 0.0098, 0.9528], ["O", 0.1522, 0.3814, 0.8237], ["O", 0.6784, 0.3897, 0.9649], ["Ti", 0.574, 0.4738, 0.646], ["Ba", 0.6845, 0.5117, 0.8235], ["Ba", 0.9937, 0.3281, 0.93], ["O", 0.3088, 0.6696, 0.5688], ["O", 0.6541, 0.9213, 0.7271], ["Ba", 0.4755, 0.5984, 0.7117], ["O", 0.6172, 0.6283, 0.6658], ["O", 0.0501, 0.8119, 0.8557], ["Ba", 0.4236, 0.0133, 0.6539], ["O", 0.9099, 0.5682, 0.6967], ["O", 0.22, 0.8517, 0.9662], ["O", 0.5495, 0.3188, 0.6626], ["O", 0.9607, 0.5331, 0.5665], ["Ba", 0.8789, 0.5706, 0.8796], ["Ti", 0.3881, 0.8286, 0.5903], ["Ba", 0.7541, 0.9724, 0.601], ["O", 0.9887, 0.4971, 0.9645], ["O", 0.5811, 0.1362, 0.7458], ["O", 0.8471, 0.7644, 0.8052], ["Ba", 0.0849, 0.7755, 0.8097]]}, "definitions": "The barrier for holes is the channel's valence edge less the insulator's, and that for electrons is the insulator's conduction edge less the channel's. By our own rule, the glass's valence edge passes over one filled level for every 20 anions, which in oxides usually puts it 0.2 to 0.7 eV under the highest, and with nitrogen can put it further. Its conduction edge passes over up to as many empty levels that are spread over fewer than ten atoms.", "run_times": ["r²SCAN and HSE06 on the channel's crystal (4 atoms): 11 s on 16 vCPUs (Intel Xeon).", "melt, quench and vibrations of the glass with PET-MAD, 6 runs (88 atoms): 567 to 1,671 s each on 4 vCPUs (AMD EPYC, Intel Xeon).", "r²SCAN relaxation of the glass in the DFT code, 6 runs (88 atoms): 471 to 1,022 s each on 16 vCPUs (Intel Xeon).", "levels of the glass in the DFT code, once with HSE06 and twice with dielectric-dependent PBE0, 6 runs (88 atoms): 453 to 738 s each on 16 vCPUs (Intel Xeon).", "melt and quench of the insulator on the channel with PET-MAD, 10 runs (276 atoms): 852 to 2,366 s each on 16 vCPUs (AMD EPYC).", "r²SCAN relaxation of the stack in the DFT code, 10 runs (366 atoms): 873 to 1,919 s each on 16 vCPUs (Intel Xeon)."]}